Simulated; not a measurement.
{"formula": "C18H9Cl2F3N4O", "space_group": "P2_1", "property": "Bader charges", "method": {"name": "r²SCAN+rVV10, with Bader's analysis of the density", "program": "our DFT code", "known_error": "In our tests on over 100 crystals, our DFT code's and VASP's mean charges of an element differed by 0.01 e in the median, and by about 0.3 e at most, in perchlorates, where our DFT code's match a calculation with all the electrons."}, "notes": ["Sites are numbered by element in the order of the structure's list, and are given only where an element's atoms differ by 0.05 e or more.", "A Bader charge is not an oxidation state: in a salt it's usually smaller, and in an alloy it also counts how the atoms share the space.", "Our own script averages the atoms' charges, and gives any maximum of the density on a bond between two like atoms of a non-metal or metalloid to those atoms.", "The remaining notes are on the crystal's structure and ground state.", "In a crystal of molecules, the gap in r²SCAN+rVV10 was typically 35 to 45% narrower than by G₀W₀ in our tests."], "caution": "The crystal's structure or ground state is in some doubt; see the notes after the results.", "structure": {"cell": {"a": 7.38, "b": 9.113, "c": 12.591, "beta": 97.45}, "sites": [["C", "2a", 0.0036, 0.0082, 0.062], ["C", "2a", 0.0451, 0.353, 0.2927], ["C", "2a", 0.0271, 0.7293, 0.6648], ["C", "2a", 0.0553, 0.9339, 0.7893], ["C", "2a", 0.1378, 0.1176, 0.0802], ["C", "2a", 0.1667, 0.5167, 0.0036], ["C", "2a", 0.2036, 0.6837, 0.7038], ["C", "2a", 0.212, 0.7614, 0.3292], ["C", "2a", 0.2278, 0.8867, 0.8308], ["C", "2a", 0.2741, 0.0536, 0.1512], ["C", "2a", 0.3002, 0.8095, 0.2431], ["C", "2a", 0.3052, 0.7614, 0.7894], ["C", "2a", 0.2932, 0.6586, 0.4012], ["C", "2a", 0.4443, 0, 0.5301], ["C", "2a", 0.4434, 0.1516, 0.695], ["C", "2a", 0.4723, 0.7521, 0.2318], ["C", "2a", 0.4654, 0.6055, 0.3884], ["C", "2a", 0.4831, 0.7141, 0.8349], ["H", "2a", -0.002, 0.0324, 0.8197], ["H", "2a", 0.0501, 0.1676, 0.3993], ["H", "2a", 0.1322, 0.2271, 0.048], ["H", "2a", 0.1823, 0.3875, 0.324], ["H", "2a", 0.2253, 0.6235, 0.4681], ["H", "2a", 0.3084, 0.9467, 0.895], ["H", "2a", 0.31, 0.1091, 0.705], ["H", "2a", 0.3993, 0.5512, 0.6986], ["H", "2a", 0.4506, 0.2769, 0.0972], ["O", "2a", 0.2747, 0.5681, 0.6586], ["N", "2a", 0.0501, 0.8835, 0.1156], ["N", "2a", 0.2144, 0.9137, 0.1699], ["N", "2a", 0.3057, 0.522, 0.0578], ["N", "2a", 0.4395, 0.0996, 0.2011], ["Cl", "2a", 0.0051, 0.8347, 0.3498], ["Cl", "2a", 0.4171, 0.3025, 0.8742], ["F", "2a", 0.3023, 0.9305, 0.564], ["F", "2a", 0.3791, 0.0687, 0.4377], ["F", "2a", 0.4378, 0.3969, 0.4953]], "relaxed_in": "r²SCAN+rVV10", "starting_structure": "a measured one from the Crystallography Open Database"}, "values": {"mean_charges_e": {"C": 0.35, "H": 0.15, "O": -1.2, "N": -1.03, "Cl": -0.18, "F": -0.68}, "charges_of_unlike_sites_e": {"C1": 0.63, "C2": -0.03, "C3": 0.0, "C4": -0.03, "C5": 0.02, "C6": 0.94, "C7": 0.6, "C8": 0.1, "C9": -0.05, "C10": 0.93, "C11": 0.46, "C12": 0.0, "C13": 0.05, "C14": 1.85, "C15": 0.05, "C16": 0.12, "C17": 0.01, "C18": 0.67, "H1": 0.06, "H2": 0.08, "H3": 0.12, "H4": 0.06, "H5": 0.13, "H6": 0.08, "H7": 0.12, "H8": 0.63, "H9": 0.09, "N1": -0.63, "N2": -0.87, "N3": -1.26, "N4": -1.34}, "mean_basin_volumes_Å3": {"C": 9.7, "H": 5.8, "O": 16.1, "N": 15.6, "Cl": 29.1, "F": 14.9}}, "ground_state": {"method": "r²SCAN+rVV10", "program": "our DFT code", "energy_above_hull_meV_per_atom": 335, "magnetic_order": "none"}, "notes_on_the_results": {"notes": ["The basins leave out 3% of the cell, where the density is under 0.001 electrons per bohr³.", "The remaining notes are on the crystal's structure and ground state.", "The crystal's relaxation moved far from the starting structure.", "Its volume ends 7% smaller than in the measured structure from which it began. The calculation leaves out thermal and zero-point expansion."]}, "run_times": {"this_property": ["Our DFT code, r²SCAN+rVV10 single point with Bader charges (74 atoms, 48 k-points): 2.0 min on 16 vCPUs (Intel Xeon)."]}}